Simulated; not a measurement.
{"formula": "Ir2PdZn6", "space_group": "P-31m", "property": "Mössbauer parameters", "of": {"nucleus": "193Ir"}, "method": {"name": "r²SCAN", "program": "dft", "known_error": "These runs use's own PAW data, which differ from the ground state's."}, "notes": ["Spin–orbit coupling is left out, which can move the gradients at and beside Ir. In our tests it moved some heavy elements' by next to nothing, and Bi's in Bi₂Se₃ by over half."], "structure": {"cell": {"a": 7.161, "c": 2.77}, "sites": [["Ir", "2c", "1/3", "2/3", 0], ["Pd", "1a", 0, 0, 0], ["Zn", "6k", 0.335, 0, 0.4401]], "relaxed_in": "r²SCAN", "starting_structure": "a calculated one from the Alexandria database"}, "values": {"sites": {"Ir": {"isomer_shift_mm_per_s": -0.86, "quadrupole_splitting_mm_per_s": -4.24, "Vzz_1e21_V_per_m2": -27.5, "asymmetry": 0, "Vzz_axis": "along c (towards a neighbouring Ir)"}}}, "ground_state": {"method": "r²SCAN", "program": "dft", "energy_above_hull_meV_per_atom": 82, "magnetic_order": "none"}, "notes_on_the_results": {"notes": ["The parameters are for atoms at rest. Velocities are for the γ ray of 73 keV. The splitting has the sign of eQVzz, for the ground level's tabulated quadrupole moment Q of +751 mb (Stone, IAEA, INDC(NDS)-0833, 2021).", "By Löwdin's projections in the DFT code, Ir's d orbitals hold 8.53 electrons, and dxy + dx²−y² − (dxz + dyz)/2 − dz² is +0.15, with z along the axis of Vzz. These counts move charge from anions to cations, so they compare only between sites with like neighbours, and to about 0.03 electron. A positive imbalance makes Vzz more positive, but uneven p orbitals, which aren't counted, often outweigh it.", "The isomer shift is against Ir metal, from the density at the nucleus by a straight line that is fitted to the measured shifts of 7 sites. So few sites make the known error itself unsure, and five of them are complex ions, which we calculated in salts of our own choice."]}, "run_times": {"this_property": ["r²SCAN single point with electric field gradients (9 atoms, 3,993 k-points): 40 s on 4 vCPUs (Intel Xeon).", "r²SCAN single point with electric field gradients on a coarser k-mesh as a check (9 atoms, 1,863 k-points): 50 s on 4 vCPUs (Intel Xeon).", "r²SCAN single point (9 atoms, 882 k-points): 31 s on 4 vCPUs (Intel Xeon).", "Together these used 8.1 vCPU-minutes."]}}